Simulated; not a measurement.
{"formula": "LiAgInF5", "space_group": "C2/c", "property": "Bader charges", "method": {"name": "r²SCAN, with Bader's analysis of the density", "program": "our DFT code", "known_error": "In our tests on over 100 crystals, our DFT code's and VASP's mean charges of an element differed by 0.01 e in the median, and by about 0.3 e at most, in perchlorates, where our DFT code's match a calculation with all the electrons."}, "notes": ["A Bader charge is not an oxidation state: in a salt it's usually smaller, and in an alloy it also counts how the atoms share the space.", "Our own script averages the atoms' charges, and gives any maximum of the density on a bond between two like atoms of a non-metal or metalloid to those atoms.", "The remaining notes are on the crystal's structure and ground state.", "r²SCAN puts Cu's and Ag's filled d levels too high, so such a compound's gap is typically 1 to 2 eV too narrow, and can close."], "structure": {"cell": {"a": 6.747, "b": 9.429, "c": 7.725, "beta": 112.38}, "sites": [["Li", "4e", 0, 0.3135, 0.25], ["Ag", "4e", 0, 0.6492, 0.25], ["In", "4a", 0, 0, 0], ["F", "4e", 0, 0.9115, 0.25], ["F", "8f", 0.1195, 0.1919, 0.1274], ["F", "8f", 0.187, 0.435, 0.4258]], "relaxed_in": "r²SCAN", "starting_structure": "a calculated one from the Alexandria database"}, "values": {"mean_charges_e": {"Li": 0.91, "Ag": 0.8, "In": 2.2, "F": -0.78}, "mean_basin_volumes_Å3": {"Li": 3.0, "Ag": 21.1, "In": 11.0, "F": 15.7}}, "ground_state": {"method": "r²SCAN", "program": "our DFT code", "energy_above_hull_meV_per_atom": 25, "magnetic_order": "none"}, "run_times": {"this_property": ["Our DFT code, r²SCAN single point with Bader charges (16 atoms, 160 k-points): 10 s on 16 vCPUs (Intel Xeon)."]}}